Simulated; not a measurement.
{"property": "capture of carriers at a defect's level", "host": "monoclinic HfO₂", "formula": "HfO2", "space_group": "P2_1/c", "defect": "C on a site of O next to C on a site of O", "symbol": "C_O–C_O", "level": "(0/-1)", "lies_on": "site 1 of O's 2 kinds (4 Hf at a mean 2.20 Å in the crystal) and site 2 of O's 2 kinds (3 Hf at a mean 2.08 Å in the crystal)", "series": ["Capture at the levels of C_O–C_O in monoclinic HfO₂", "Capture at the (0/-1) level of C_O in monoclinic HfO₂, alone and with a neighbouring defect"], "method": "Every value is calculated by DFT, and not measured, in our plane-wave PAW DFT code. Each is under its method's name: the screened hybrid HSE06; DD-r²SCAN, which is r²SCAN with a share of 1/ε∞ = 0.22 of unscreened exact exchange; the middle-range hybrid HISS; or plain r²SCAN, whose gap is too narrow. The cell has 144 sites, on r²SCAN's lattice, with one mean-value k-point and smooth cutoffs centred on 510 eV (HSE06 and HISS) and 540 eV (DD-r²SCAN and r²SCAN). Each charge's start came from a search of many sites, shapes and spins in r²SCAN and HSE06, on an earlier build. HSE06 relaxed those starts. To find two states that a downhill path joins, one charge's structure is then given the other charge and relaxed. Each method relaxed both states at those spins, and followed each along the line through the minima, with closed shells kept unpolarised. Lower electronic states were searched for at both minima's structures, and not at the other points. The points take a looser SCF tolerance than the default, which moved a test's energy by under 0.2 meV. Where the carrier leaves its orbital on the defect, the difference of the two curves is extended as a straight line. Levels have Kumagai and Oba's correction (Phys. Rev. B 89, 195205), and count from that method's own band edges. The ions beyond the cell are added, as a second vibration that a point charge displaces, to the relaxation energies, Huang–Rhys factors, light, barriers and cross-sections. Cross-sections follow Alkauskas, Yan and Van de Walle (Phys. Rev. B 90, 075202), on each method's anharmonic curves. All take HSE06's electron–phonon coupling with the bands within 26 meV of the edge, uncorrected for the cell's charge, and a point charge's Sommerfeld factor at HSE06's harmonic mean mass. That analysis is by our own code. There is no spin–orbit coupling, dispersion term, vibrational entropy or narrowing of the gap by vibrations.", "lab_check": {"result": "This kind missed most of the marks that were set before it was compared with measurements. Only its levels passed. The figures are HSE06's, mostly for Si, Ge and GaN, and no gate oxide or silicon nitride was checked.", "levels": "Passed in HSE06 and DD-r²SCAN, and missed in the other two. 55 of 57 were found, and missed by 0.13 eV on average (10% of the gap), and by up to 0.67. DD-r²SCAN's missed by 0.13, HISS's by 0.18 and r²SCAN's by 0.28. Differences within a host missed by 0.14 eV, which is 90% of their mean size, though those over 0.2 eV had the right sign in 93% of pairs. The only three in oxides (Ga₂O₃ and ZnO) were all about 0.4 eV too shallow (34 to 71% of their depth). HSE06's gaps of GaN and AlN are 8% too narrow, and the other hybrids' 5 to 16% too wide. Oxides' gaps may be further off.", "relaxation_energies": "Missed. 20 were too large by 0.17 eV on average (53% of the measured mean), as an offset and not a factor, and the other hybrids' were larger still. In GaN about 0.07 eV of that comes from how the measured ones are defined. Changes within a host were good to 28%, and those over 0.1 eV had the right sign in 96% of pairs. Ten phonon energies were 37% too low, largely as they leave out the ions beyond the cell.", "light": "Missed. All 16 energies were too low, by 0.45 eV on average (17%; DD-r²SCAN's missed by 12% and HISS's by 11%) and by up to 1.3 in ZnO, though changes over 0.2 eV within a host all had the right sign. Ten widths in GaN were within 11% on average, but their order was unreliable.", "cross_sections": "Missed badly. 30 of 44 got a value. The 16 that release under three times their relaxation energy were off by a median factor of 10, and by up to 10⁵. The other 14 were off by a median factor of about 6,000, and by up to 10¹⁰ or more, nearly all too low, as were all 7 at attractive centres.", "barriers": "Missed. The cross-sections' own had a value for only 11, which missed by 0.02 eV on average, or as much as their size. Of the 16 classical barriers on the curves, 8 were under 0.1 eV, and the rest were 0.12 to 2.3 eV. So a high barrier or a small cross-section here doesn't show that the real capture is slow."}, "known_error": "A random sample, of 69 levels of 25 defects, was repeated in HSE06 in a cell about twice as large, at one k-point. In gaps over 2 eV the levels moved by 0.3% of the gap on average, the relaxation energies by 1.5% of their mean and the barriers by 5% of theirs. In narrower gaps those were 1.3%, 7% and 27%, the last mostly in a few cases. Cross-sections typically moved under twofold, but at worst by over 10⁵ (in Ge). By the later, fuller set of those repeats, about one in nine distances between the minima, and one in seven Huang–Rhys factors, moved by 10% or more. Searching 26 crossings in all coordinates changed their barriers by about 20% of their mean, and lowered 5 by over 0.1 eV. In a small cell, VASP's HSE06 repeated 172 sums of the two relaxation energies to 0.3% of their mean in the wider gaps, and to 0.5% in the narrower. In one more it ended in another electronic state, and was 55% higher. A barrier that rests on an extended curve is rough. Searching 61 defects again, with three times the random moves, found a lower state at 7 of their 183 stable charges (4%).", "definitions": "Q is the mass-weighted distance along the straight line from the higher charge's minimum (x = 0) to the lower's (x = 1). A charge's relaxation energy is its energy at the other's structure above its own minimum. Its phonon energy is from the cell's curvature along Q about that minimum, and its Huang–Rhys factor counts the phonons in its relaxation. A barrier on the curves is the least classical energy at which the two states meet, with the carrier at its band's edge. Tunnelling or a crossing off the line can make a real activation energy far lower, and a repulsive centre's field adds to it. Marcus's is (released − λ)²/4λ, for the mean relaxation energy λ, where the two are within twofold. A capture is inverted if it releases more than the final charge's relaxation energy. Light's energies are vertical ones, between the level and that band's edge. They're given where they lie in the gap and both charges keep the carrier on the defect, and don't show that it glows. A width is at half height, for a Gaussian. It takes one vibration along the line for all those in the cell, and so is narrower than they would give wherever soft and stiff ones both take part. A cross-section is for direct capture by many phonons alone, into one final structure, and is the coefficient over √(3kT/m), with the density-of-states mass. It leaves out capture through excited or hydrogen-like states, other vibrations, Auger capture and light, so a real one can be far larger. The carrier is taken to be in its band, though many oxides trap holes by themselves. A host's atom between the sites, with an empty site beside it, has sometimes just swung aside by about 1 Å, with its bonds whole. A small v is a vacancy.", "notes_with_values_in_HSE06_unless_they_name_another_method": ["In this host HSE06 traps a hole with no defect, about 0.11 eV from its band's edge. So a defect binds one only by as much as its level is deeper than that."], "band_gap_eV": {"HSE06": 5.72, "DD-r²SCAN": 6.58, "HISS": 6.58, "r²SCAN": 4.59}, "level_above_valence_band_eV": {"HSE06": 4.15, "DD-r²SCAN": 4.59, "HISS": 4.81, "r²SCAN": 3.31}, "distance_between_the_minima_u½Å": {"HSE06": 3.47, "DD-r²SCAN": 3.43, "HISS": 3.45, "r²SCAN": 3.34}, "longest_move_of_an_atom_Å": {"HSE06": 0.19, "DD-r²SCAN": 0.19, "HISS": 0.19, "r²SCAN": 0.18}, "part_of_each_relaxation_energy_from_ions_beyond_the_cell_eV": 0.28, "states": [{"charge": 0, "net_spin_μB": 0, "structure_in_HSE06": "One C lies 0.69 Å from a 4-fold site of O, with 1 C at 1.38 Å, 4 Hf at 2.14 to 2.49 Å and 2 O at 2.66 to 2.74 Å. One C lies 0.49 Å from a 3-fold site of O, with 1 C at 1.38 Å, 3 Hf at 2.16 to 2.40 Å and 2 O at 2.77 to 2.80 Å. Those two atoms are 1.38 Å apart.", "relaxation_energy_eV": {"HSE06": 1.04, "DD-r²SCAN": 1.09, "HISS": 1.13, "r²SCAN": 0.98}, "phonon_energy_meV": {"HSE06": 23, "DD-r²SCAN": 24, "HISS": 25, "r²SCAN": 23}, "Huang_Rhys_factor": {"HSE06": 36.0, "DD-r²SCAN": 37.0, "HISS": 38.0, "r²SCAN": 33.0}}, {"charge": -1, "net_spin_μB": 1, "relaxation_energy_eV": {"HSE06": 0.96, "DD-r²SCAN": 1.01, "HISS": 1.04, "r²SCAN": 0.9}, "phonon_energy_meV": {"HSE06": 22, "DD-r²SCAN": 23, "HISS": 24, "r²SCAN": 22}, "Huang_Rhys_factor": {"HSE06": 34.0, "DD-r²SCAN": 34.0, "HISS": 35.0, "r²SCAN": 31.0}}], "electron_capture": {"reaction": "C_O–C_O(0) + e⁻ → C_O–C_O(-1)", "centre": "neutral", "energy_released_eV": {"HSE06": 1.57, "DD-r²SCAN": 1.99, "HISS": 1.77, "r²SCAN": 1.28}, "barrier_on_the_curves_eV": {"r²SCAN": 0.05}, "Marcus's_barrier_eV": {"HSE06": 0.08, "DD-r²SCAN": 0.21, "HISS": 0.11, "r²SCAN": 0.03}, "emitted_light_eV": {"HSE06": 0.61, "DD-r²SCAN": 0.98, "HISS": 0.72, "r²SCAN": 0.38}, "its_width_at_0_K_eV": {"HSE06": 0.45, "DD-r²SCAN": 0.46, "HISS": 0.47}, "absorbed_light_that_frees_the_carrier_eV": {"HSE06": 2.62, "DD-r²SCAN": 3.07, "HISS": 2.89, "r²SCAN": 2.26}, "doubts_on_the_cross_section": "With the coupling at C_O–C_O(0) instead, HSE06 gives 3e-17 cm².", "direct_multiphonon_cross_section_at_300_K_cm²": {"HSE06": 3.3e-16, "DD-r²SCAN": 6.4e-18, "HISS": 1.3e-16, "r²SCAN": 1.6e-15}, "its_range_among_the_hybrids_in_decades": 1.7, "in_HSE06": {"coupling_eV_per_u½Å": 0.012, "coupling_taken_at": "C_O–C_O(-1)", "Sommerfeld_factor_at_300_K": 1.0, "coefficient_at_300_K_cm³_per_s": 3.1e-09, "cross_section_cm²": {"150 K": 2.3e-16, "450 K": 4.7e-16}, "its_activation_energy_near_300_K_eV": 0.02}}, "hole_capture": {"reaction": "C_O–C_O(-1) + h⁺ → C_O–C_O(0)", "centre": "attractive", "energy_released_eV": {"HSE06": 4.15, "DD-r²SCAN": 4.59, "HISS": 4.81, "r²SCAN": 3.31}, "barrier_on_the_curves_eV": {"DD-r²SCAN": "over 2.5", "HISS": "over 2.5"}, "Marcus's_barrier_eV": {"HSE06": 2.46, "DD-r²SCAN": "over 2.5", "HISS": "over 2.5", "r²SCAN": 1.49}, "emitted_light_eV": {"HSE06": 3.1, "DD-r²SCAN": 3.51, "HISS": 3.68, "r²SCAN": 2.33}, "its_width_at_0_K_eV": {"HSE06": 0.48, "DD-r²SCAN": 0.49, "HISS": 0.5, "r²SCAN": 0.47}, "absorbed_light_that_frees_the_carrier_eV": {"HSE06": 5.11, "DD-r²SCAN": 5.6, "HISS": 5.85, "r²SCAN": 4.21}, "doubts_on_the_cross_section": "In HSE06 the capture releases over three times its relaxation energy, where one vibration gives far too little, and other routes usually take over. The coupling along the line is very weak, as it is where symmetry forbids it, so other vibrations, or a band just past the edge, may carry the capture. An attractive centre often captures much faster through its hydrogen-like states.", "direct_multiphonon_cross_section_at_300_K_cm²": {"HSE06": "under 1e-24", "DD-r²SCAN": "under 1e-24", "HISS": "under 1e-24", "r²SCAN": "under 1e-24"}, "in_HSE06": {"coupling_eV_per_u½Å": 0.0035, "coupling_taken_at": "C_O–C_O(0)", "Sommerfeld_factor_at_300_K": 15.0}}, "agreement_between_methods": {"the_level_lies": {"in the gap's upper half": "HSE06, DD-r²SCAN, HISS and r²SCAN"}, "the_lower_barrier_on_the_curves_is": {"the electron's": "HSE06, DD-r²SCAN, HISS and r²SCAN"}, "the_electron's_capture_is": {"inverted": "HSE06, DD-r²SCAN, HISS and r²SCAN"}, "the_hole's_capture_is": {"inverted": "HSE06, DD-r²SCAN, HISS and r²SCAN"}, "range_of_λ_among_the_hybrids_as_percent_of_its_mean": 8}, "atoms_in_HSE06": {"orbital_that_takes_the_carrier": "By Löwdin's projections at x = 0.5 and one k-point, which can make like atoms differ, it has 31% on C2 (mostly p), 18% on C1 (mostly p), 10% on Hf3 (mostly d), 9% on Hf4 (mostly d) and 8% on Hf5 (mostly d), and 2% on the half of the atoms that is furthest from the defect.", "bonds_and_near_distances_that_change_most_Å_from_0_to_-1": ["O5–Hf3 2.307 → 2.502", "Hf3–C2 2.399 → 2.228", "Hf4–C2 3.086 → 2.917", "O4–Hf3 2.188 → 2.347", "Hf5–C1 2.495 → 2.340", "Hf4–C1 2.468 → 2.348"], "columns": "atom | place at x = 0, in Å from the defect's middle | move to x = 1, in Å | moments at x = 0 and 1, in μB | Bader charges likewise", "nearest_atoms": ["C1 | 0.59 0.20 0.29 | 0.10 0.01 0.04 | 0.00 0.17 | -1.22 -1.40", "C2 | -0.59 -0.20 -0.29 | 0.07 -0.07 -0.03 | 0.00 0.31 | -0.97 -1.21", "Hf1 | -0.44 -0.98 1.74 | 0.04 0.04 0.00 | 0.00 0.05 | 2.54 2.52", "Hf2 | 0.18 1.50 -1.38 | -0.03 -0.01 0.04 | 0.00 0.04 | 2.56 2.57", "Hf3 | -2.71 -1.28 -0.65 | 0.18 0.08 0.02 | 0.00 0.10 | 2.72 2.65", "Hf4 | 2.26 -1.30 -0.72 | -0.07 0.03 0.02 | 0.00 0.09 | 2.73 2.70", "Hf5 | 1.81 1.71 1.86 | -0.04 -0.05 -0.05 | 0.00 0.07 | 2.74 2.70", "O1 | 0.78 2.85 0.21 | -0.02 0.03 -0.02 | 0.00 0.01 | -1.41 -1.41", "O2 | 0.77 -2.53 0.33 | 0.00 -0.04 0.00 | 0.00 0.01 | -1.40 -1.40", "O3 | 1.74 0.20 -2.23 | -0.01 0.01 -0.01 | 0.00 0.00 | -1.42 -1.42", "O4 | -4.36 -2.40 0.25 | 0.01 0.00 0.01 | 0.00 0.00 | -1.40 -1.41", "O5 | -3.89 -2.33 -2.33 | -0.02 -0.02 -0.04 | 0.00 0.00 | -1.41 -1.40"]}, "curves_in_HSE06": {"columns": "x | Q in u½Å | the cell's energy in eV above its own minimum, of C_O–C_O(0) | of C_O–C_O(-1). Brackets mark a point that the curve leaves out, as one charge's electrons are changing their state there or before it, and a dash one that wasn't obtained.", "points": ["-1.72 | -5.98 | 2.620 | –", "-1.29 | -4.48 | 1.417 | (3.079)", "-0.86 | -3.00 | 0.612 | (2.236)", "-0.43 | -1.48 | 0.145 | 1.353", "0.00 | 0.00 | 0.000 | 0.679", "0.25 | 0.87 | 0.048 | 0.387", "0.50 | 1.73 | 0.191 | 0.175", "0.75 | 2.60 | 0.428 | 0.044", "1.00 | 3.47 | 0.759 | 0.000", "1.44 | 5.01 | 1.584 | 0.149", "1.89 | 6.54 | 2.723 | 0.615", "2.32 | 8.04 | 4.166 | 1.417", "2.76 | 9.55 | 5.973 | 2.620"]}, "host_crystal": {"primitive_cell_Å": ["5.1136 0.0000 -0.0068", "0.0000 5.1816 0.0000", "-0.8647 0.0000 5.2237"], "supercell_matrix": [[-1, 2, -1], [1, 2, 1], [2, -1, -1]], "nearest_image_Å": 12.4, "means_over_directions_in_r²SCAN": {"optical_permittivity": 4.55, "static_permittivity": 17.6, "mean_longitudinal_optical_phonon_meV": 83}, "masses_of_one_band_and_valley_in_HSE06": {"electron": {"density_of_states": 1.6, "harmonic_mean": 1.3}, "hole": {"density_of_states": 3.1, "harmonic_mean": 2.7}}}, "run_times": ["HSE06 relaxation and search for lower electronic states in our DFT code, 3 runs (144 atoms): 31 to 37 s each on one H100.", "HSE06 in our DFT code: both charges' relaxations, the points of both curves, and the searches for lower electronic states (144 atoms): 258 s on one H100.", "HSE06 relaxation of the perfect supercell, and band edges in the primitive cell, in our DFT code (144 atoms): 19 s on one H200.", "HSE06 electron–phonon couplings with the band edges in our DFT code (144 atoms): 163 s on one H100.", "DD-r²SCAN in our DFT code: both charges' relaxations, the points of both curves, and the searches for lower electronic states (144 atoms): 288 s on one H100.", "DD-r²SCAN relaxation of the perfect supercell, and band edges in the primitive cell, in our DFT code (144 atoms): 17 s on one H200.", "HISS in our DFT code: both charges' relaxations, the points of both curves, and the searches for lower electronic states (144 atoms): 278 s on one H100.", "HISS relaxation of the perfect supercell, and band edges in the primitive cell, in our DFT code (144 atoms): 49 s on one H200.", "r²SCAN in our DFT code: both charges' relaxations, the points of both curves, and the searches for lower electronic states (144 atoms): 1,332 s on 32 vCPUs (AMD EPYC 9755).", "r²SCAN relaxation of the perfect supercell, and band edges in the primitive cell, in our DFT code (144 atoms): 20 s on 32 vCPUs (AMD EPYC)."]}